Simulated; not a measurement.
{"formula": "BiCuSCl2", "space_group": "Cmcm", "property": "elastic stiffness", "method": {"name": "r²SCAN, from the stresses under strains of about 1% with the atoms relaxed, at 0 K", "program": "dft", "known_error": "In our tests of r²SCAN on semiconductors and insulators without moments, the bulk modulus was typically 6% from the measured one (167 crystals), and the shear modulus 4%, mostly too high (57)."}, "notes": ["The constants are the independent ones, in Voigt's notation, with x along a and y in the plane of a and b.", "The first three moduli are a polycrystal's, as Hill's means of Reuss's and Voigt's bounds, and they give the sound speeds and the Debye temperature. The hydrostatic bulk modulus is a single crystal's, in the limit of zero pressure. The minimum conductivity is Cahill's estimate of what vibrations alone would carry in the same solid fully disordered, at high temperature, and isn't the crystal's.", "An elastically stable crystal can still have unstable vibrations.", "The values leave out spin–orbit coupling.", "The remaining notes are on the crystal's structure and ground state.", "r²SCAN binds monovalent Cu in halides too weakly against divalent Cu and the metal, by 0.3 to 0.5 eV for each Cu atom in our tests against measurement. So it makes the real CuCl, CuBr and CuI unstable, and halides with less Cu too stable.", "The ground state's two gaps alone don't show whether spin–orbit coupling has inverted the bands.", "r²SCAN puts Cu's and Ag's filled d levels too high, so such a compound's gap is typically 1 to 2 eV too narrow, and can close.", "With spin–orbit coupling a gap in r²SCAN is usually too narrow, unless the bands are inverted, so it needn't be nearer the real one than the gap without."], "values": {"bulk_modulus_GPa": 46.5, "shear_modulus_GPa": 21.4, "young_modulus_GPa": 55.6, "poisson_ratio": 0.3, "elastically_stable": true, "elastic_constants_GPa": {"C11": 66.8, "C12": 31.8, "C13": 41.8, "C22": 45.1, "C23": 35.0, "C33": 136, "C44": 24.1, "C55": 21.6, "C66": 23.0}, "density_g_per_cm3": 5.68, "hydrostatic_bulk_modulus_GPa": 41.3, "bulk_modulus_bounds_GPa": [41.3, 51.7], "shear_modulus_bounds_GPa": [19.7, 23.1], "universal_anisotropy_index": 1.1, "bulk_over_shear_modulus": 2.18, "young_moduli_along_x_y_z_GPa": [41.7, 27.9, 103], "linear_compressibilities_along_x_y_z_per_TPa": [6.23, 16.9, 1.07], "longitudinal_sound_speed_km_per_s": 3.63, "transverse_sound_speed_km_per_s": 1.94, "mean_sound_speed_km_per_s": 2.17, "debye_temperature_K": 230, "minimum_lattice_thermal_conductivity_W_per_m_K": 0.53}, "measured": ["Measured: mean speed of sound 1.633 km/s (orthorhombic Cmcm, ceramic, 300 K, pulse-echo ultrasound)."], "structure": {"cell": {"a": 4.04, "b": 12.805, "c": 8.482}, "sites": [["Bi", "4c", 0, 0.2971, 0.25], ["Cu", "4a", 0, 0, 0], ["S", "4c", 0, 0.9365, 0.25], ["Cl", "8f", 0, 0.3527, 0.5623]], "relaxed_in": "r²SCAN", "starting_structure": "a measured one from the Crystallography Open Database"}, "ground_state": {"method": "r²SCAN", "program": "dft", "energy_above_hull_meV_per_atom": 31, "magnetic_order": "none"}, "run_times": {"this_property": ["r²SCAN relaxation in a fixed cell for the elastic constants, 7 runs (10 atoms, 240 k-points): from 13 s (1 step) to 31 s (6 steps) on 16 vCPUs (AMD EPYC), summing to 2.4 min."]}}